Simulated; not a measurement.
{"formula": "Ba3La2PuTe6", "space_group": "C2/m", "property": "Bader charges", "method": {"name": "r²SCAN+rVV10, with Bader's analysis of the density", "program": "our DFT code", "known_error": "In our tests on over 100 crystals, our DFT code's and VASP's mean charges of an element differed by 0.01 e in the median, and by about 0.3 e at most, in perchlorates, where our DFT code's match a calculation with all the electrons."}, "notes": ["A Bader charge is not an oxidation state: in a salt it's usually smaller, and in an alloy it also counts how the atoms share the space.", "Our own script averages the atoms' charges, and gives any maximum of the density on a bond between two like atoms of a non-metal or metalloid to those atoms.", "Electrons between the atoms, as in an electride, count as an atom's unless the density has a maximum there.", "The values leave out spin–orbit coupling.", "The remaining notes are on the crystal's structure and ground state.", "A partly filled 5f shell has several states in r²SCAN, and a calculation can end in one that is up to 0.1 eV per atom above the lowest, with another gap and another ranking of the magnetic orders. In our tests, r²SCAN's volumes for metals with moments on plutonium ran from 6% too small to 10% too large.", "The ground state's moments on plutonium are the spins alone, without the orbital moments that spin–orbit coupling brings. The real moments on plutonium, and their order, may be quite different, and in many such metals they vanish.", "DFT can miss strong correlation in the 5f bands of plutonium, so the real states at the Fermi level may be quite different.", "r²SCAN+rVV10 can give a metal moments that are too large, or that the real one lacks, and can choose the wrong order."], "caution": "The crystal's structure or ground state is in some doubt; see the notes after the results.", "values": {"mean_charges_e": {"Ba": 1.3, "La": 1.61, "Pu": 1.39, "Te": -1.42}, "mean_basin_volumes_Å3": {"Ba": 29.2, "La": 25.0, "Pu": 25.4, "Te": 47.7}}, "structure": {"cell": {"a": 20.751, "b": 4.686, "c": 9.559, "beta": 104.69}, "sites": [["Ba", "2a", 0, 0, 0], ["Ba", "4i", 0.3329, 0, 0.6658], ["La", "4i", 0.3339, 0, 0.1673], ["Pu", "2c", 0, 0, 0.5], ["Te", "4i", 0.1609, 0, 0.5935], ["Te", "4i", 0.1712, 0, 0.073], ["Te", "4i", 0.4959, 0, 0.2646]], "relaxed_in": "r²SCAN+rVV10", "starting_structure": "a calculated one from the Alexandria database"}, "ground_state": {"method": "r²SCAN+rVV10", "program": "our DFT code", "energy_above_hull_meV_per_atom": 29, "magnetic_order": "ferromagnetic", "kind_of_order_is_decided_in_this_method": false}, "notes_on_the_results": {"notes": ["The remaining notes are on the crystal's structure and ground state.", "The magnetic order is undecided, since the states that were compared may fill their orbitals differently."]}, "run_times": {"this_property": ["Our DFT code, r²SCAN+rVV10 single point with Bader charges (12 atoms, 240 k-points, spin-polarised): 21 min on 16 vCPUs (Intel Xeon)."]}}